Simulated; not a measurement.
{"formula": "KZr(HPO4)(PO4)", "space_group": "P2/c", "property": "Bader charges", "method": {"name": "r²SCAN, with Bader's analysis of the density", "program": "our DFT code", "known_error": "In our tests on over 100 crystals, our DFT code's and VASP's mean charges of an element differed by 0.01 e in the median, and by about 0.3 e at most, in perchlorates, where our DFT code's match a calculation with all the electrons."}, "notes": ["A Bader charge is not an oxidation state: in a salt it's usually smaller, and in an alloy it also counts how the atoms share the space.", "Our own script averages the atoms' charges, and gives any maximum of the density on a bond between two like atoms of a non-metal or metalloid to those atoms.", "The remaining notes are on the crystal's structure and ground state.", "The gap in r²SCAN is typically 20 to 30% too narrow, by our tests."], "structure": {"cell": {"a": 9.278, "b": 5.382, "c": 16.589, "beta": 114.28}, "sites": [["K", "2e", 0, 0.0244, 0.25], ["K", "2f", 0.5, 0.9381, 0.25], ["Zr", "4g", 0.2527, 0.2256, 0.4982], ["H", "4g", 0.2528, 0.4634, 0.2425], ["P", "4g", 0.1627, 0.2733, 0.111], ["P", "4g", 0.3347, 0.2747, 0.8847], ["O", "4g", 0.0126, 0.2408, 0.4098], ["O", "4g", 0.1942, 0.4925, 0.5698], ["O", "4g", 0.2263, 0.0418, 0.0839], ["O", "4g", 0.254, 0.296, 0.7846], ["O", "4g", 0.2548, 0.2913, 0.2142], ["O", "4g", 0.2639, 0.0554, 0.9161], ["O", "4g", 0.3126, 0.4857, 0.4285], ["O", "4g", 0.4874, 0.2223, 0.5865]], "relaxed_in": "r²SCAN", "starting_structure": "a calculated one from the Materials Project"}, "values": {"mean_charges_e": {"K": 0.9, "Zr": 2.83, "H": 0.67, "P": 3.9, "O": -1.53}, "mean_basin_volumes_Å3": {"K": 20.2, "Zr": 10.0, "H": 1.3, "P": 2.8, "O": 17.4}}, "ground_state": {"method": "r²SCAN", "program": "our DFT code", "energy_above_hull_meV_per_atom": 5, "magnetic_order": "none"}, "notes_on_the_results": {"notes": ["The basins leave out 7% of the cell, where the density is under 0.001 electrons per bohr³."]}, "run_times": {"this_property": ["Our DFT code, r²SCAN single point with Bader charges (52 atoms, 60 k-points): 32 s on 16 vCPUs (AMD EPYC)."]}}